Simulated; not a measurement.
{"formula": "NaSr2", "space_group": "I4/mmm", "property": "plasma frequency and Fermi velocity", "method": {"name": "r²SCAN", "program": "The DFT code and BoltzTraP2 26.3.1", "known_error": "In our tests on 28 metals, its plasma frequencies missed the measured ones by 13% in the median and were mostly too high, most of all in the magnets Fe and FeSn, at 1.7 and 2.6 times the measured."}, "notes": ["BoltzTraP2 interpolated the bands from 335 irreducible k-points. The sums over the Fermi surface are at 300 K, without spin–orbit coupling. The plasma frequency is Drude's, unscreened. All electrons are taken to have one mean free path λ, which isn't calculated. Correlations that make electrons heavier are left out."], "structure": {"cell": {"a": 4.439, "c": 15.289}, "sites": [["Na", "2a", 0, 0, 0], ["Sr", "4e", 0, 0, 0.3463]], "relaxed_in": "r²SCAN", "starting_structure": "a calculated one from the Alexandria database"}, "values": {"plasma_frequency_eV": 3.72, "rms_fermi_velocity_1e5_m_per_s": 6.05, "resistivity_times_mean_free_path_1e-16_ohm_m2": 22.5, "lowest_plasma_frequency_eV": 3.67, "highest_plasma_frequency_eV": 3.81, "resistivity_times_mean_free_path_along_best_axis_1e-16_ohm_m2": 21.9, "resistivity_times_mean_free_path_along_worst_axis_1e-16_ohm_m2": 22.8}, "ground_state": {"method": "r²SCAN", "program": "dft", "energy_above_hull_meV_per_atom": 18, "magnetic_order": "none"}, "notes_on_the_results": {"notes": ["The plasma frequency is 3.67 eV in the ab plane and 3.81 along c, with a root mean square of 3.72. On their own k-mesh, these sums have 0.73 states per eV and atom at the Fermi level.", "The resistivity times λ is 22.8 × 10⁻¹⁶ Ω m² in the ab plane and 21.9 along c, with a harmonic mean of 22.5."]}, "run_times": {"this_property": ["r²SCAN single point with band energies, 5 runs (3 atoms, 400 k-points): from 7 s (bands at 161 k-points) to 8 s (bands at 60 k-points) on 4 vCPUs, summing to 36 s.", "BoltzTraP2, band interpolation and Boltzmann transport, 3 runs (3 atoms, 5 bands): from 5 s (60 irreducible k-points) to 5 s (335 irreducible k-points) on 4 vCPUs (AMD EPYC), summing to 15 s.", "Together these used 3.4 vCPU-minutes."]}}